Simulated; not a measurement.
{"formula": "CuCrO2", "space_group": "R-3m", "property": "the elastic constants, and the bulk, shear and Young's moduli", "method": {"name": "small strains, starting from the crystal as relaxed in PBE+D3", "program": "our DFT code", "run_in": "PBE+D3", "as_run": ["Our DFT code strained the relaxed crystal, in PBE+D3."], "by_quantity": ["bulk modulus: PBE+D3, Hill's mean"], "in_general": "The cell is strained slightly along each independent direction, its atoms are relaxed, and the elastic constants are read from the stresses, in the ground state's own method and magnetic order. The moduli are Hill's means for a dense polycrystal at 0 K. They say how a perfect crystal gives at first, and nothing of when it yields or breaks. Our DFT code, VASP or ABINIT gives the forces and stresses, and our own scripts fit the constants to them. Outside our DFT code they also relax the atoms, and they correct VASP's stress for its cutoff."}, "notes": ["Our DFT code strained the relaxed crystal, in PBE+D3."], "values": {"bulk_modulus_in_GPa": 155, "shear_modulus_in_GPa": 51, "Young's_modulus_in_GPa": 138}, "structure": {"cell": {"a": 2.927, "c": 17.34}, "sites": [["Cu", "3a", 0, 0, 0], ["Cr", "3b", 0, 0, 0.5], ["O", "6c", 0, 0, 0.1067]], "relaxed_in": "PBE+D3", "starting_structure": "a measured one from the Crystallography Open Database"}, "notes_on_the_results": {"notes": ["Elastic constants in GPa (atoms relaxed under strains of about 1%, x along a and y in the plane of a and b, averaged over magnetic domains): C₁₁ = 193, C₁₂ = 75.0, C₁₃ = 144, C₃₃ = 477, C₄₄ = 31.2, C₁₄ = −4.9.", "A polycrystal, by Hill's mean: bulk modulus 155 GPa, shear modulus 51.2 GPa, Young's modulus 138 GPa, Poisson's ratio 0.35."]}, "run_times": {"this_calculation": ["Our DFT code, PBE+D3 relaxation in a fixed cell for the elastic constants, 9 runs (16 atoms, 120 k-points, spin-polarised): from 8 s (1 step) to 59 s (4 steps) on 16 vCPUs, summing to 4.7 min."]}}